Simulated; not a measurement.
{"formula": "FeNiPt", "space_group": "Cc", "property": "plasma frequency and Fermi velocity", "method": {"name": "r²SCAN", "program": "The DFT code and BoltzTraP2 26.3.1", "known_error": "In our tests on 28 metals, its plasma frequencies missed the measured ones by 13% in the median and were mostly too high, most of all in the magnets Fe and FeSn, at 1.7 and 2.6 times the measured."}, "notes": ["BoltzTraP2 interpolated the bands from 784 irreducible k-points. The sums over the Fermi surface are at 300 K, without spin–orbit coupling. The plasma frequency is Drude's, unscreened. All electrons are taken to have one mean free path λ, which isn't calculated. Correlations that make electrons heavier are left out.", "These are the figures of the magnetic order that is given, and can change much with that order.", "The remaining notes are on the crystal's structure and ground state.", "r²SCAN puts the magnetic metals Cr, Fe and Co too low in energy beside many of their compounds, so one that has been made can seem unstable, most of all where that element is among its competing phases.", "r²SCAN can give a metal moments that are too large, or that the real one lacks, and can choose the wrong order."], "values": {"plasma_frequency_eV": 4.84, "rms_fermi_velocity_1e5_m_per_s": 4.23, "resistivity_times_mean_free_path_1e-16_ohm_m2": 11.9, "lowest_plasma_frequency_eV": 4.48, "highest_plasma_frequency_eV": 5.26, "resistivity_times_mean_free_path_along_best_axis_1e-16_ohm_m2": 9.41, "resistivity_times_mean_free_path_along_worst_axis_1e-16_ohm_m2": 14.0, "spin_polarisation_of_current_percent": 70}, "structure": {"cell": {"a": 7.785, "b": 4.572, "c": 5.207, "beta": 123.77}, "sites": [["Fe", "4a", 0, 0.0996, 0], ["Ni", "4a", 0.172, 0.4046, 0.4979], ["Pt", "4a", 0.3363, 0.0979, 0.9954]], "relaxed_in": "r²SCAN", "starting_structure": "a calculated one from the Alexandria database"}, "ground_state": {"method": "r²SCAN", "program": "dft", "energy_above_hull_meV_per_atom": 81, "magnetic_order": "ferromagnetic"}, "notes_on_the_results": {"notes": ["The plasma frequency is 5.26 eV along [10−1], 4.75 along b and 4.48 at 21° from the normal to the ab plane, with a root mean square of 4.84.", "The resistivity times λ is 9.41 × 10⁻¹⁶ Ω m² at 5° from [10−1], 13.3 along b and 14.0 at 22° from [101], with a harmonic mean of 11.9.", "The mean plasma frequency is 4.46 eV for the majority spin and 1.88 eV for the minority spin, which add in squares. In these sums the two spins have 0.15 and 0.50 states per eV and atom, with root-mean-square velocities of 8.17 and 1.87 × 10⁵ m/s. With one relaxation time, the current's spin polarisation is 70%, in favour of the majority spin."]}, "run_times": {"this_property": ["r²SCAN single point with band energies, 4 runs (6 atoms, 1,176 k-points, spin-polarised): from 45 s to 62 s (both of those: bands at 392 k-points) on 16 vCPUs (Intel Xeon), summing to 3.6 min.", "BoltzTraP2, band interpolation and Boltzmann transport, 2 runs (6 atoms, 10 bands): 16 s (784 irreducible k-points) and 17 s (251 irreducible k-points) on 4 vCPUs (AMD EPYC).", "Together these used 60 vCPU-minutes."]}}